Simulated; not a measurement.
{"material": "amorphous SiO₂/largely crystalline HfO₂ with an oxide layer of 75% Ba and 25% Rb", "family": "dipole layers between amorphous silica and largely crystalline hafnia", "design": {"dopant": "Ba", "codopant": "Rb", "share": 25}, "added_cations_1e14_per_cm2": {"Ba": 5.44, "Rb": 1.81}, "method": "Learned potentials made this structure. NEP89 quenched the two films, and PET-MAD relaxed them, and then, with every mass set to 25 u, melted the middle of the stack at 5000 K, held it at 3200 K for 4.5 ps, cooled it to 1400 K in 9 ps and then to 100 K, and relaxed it. r²SCAN at 500 eV (PAW, Γ point, dipole correction) then relaxed it for up to 12 steps, towards 0.12 eV/Å. Atoms tagged 0 stayed where the potentials put them, and those tagged 2 moved as one body. The undoped stacks' and crystalline oxides' values were calculated beforehand in the DFT code, with the same PAW files. A threshold shift is the vacuum step of a blank, which is the same stack with a layer of HfO₂, less this stack's.", "check_against_measurements": "This method missed its check: for six elements, differences between mean shifts were 0.32 V off, where 0.25 was allowed and predicting no change gives 0.44. That supports a large change's direction, and not its size. The other quantities are unchecked. No measured shift was compared for Ba. No measured shift was compared for Rb.", "limits": "There is no silicon channel, gate metal or fixed charge, and the layer was put at the interface by hand. The potentials have no explicit long-range electrostatics. PET-MAD's energies favour large dipoles more than r²SCAN's do, so it probably exaggerates differences between layers. The slab's free faces can set its gap. The melt's height is fixed by an assumed volume for each oxide, which the added thickness mostly repeats.", "note": "This is one small glass. Its step scatters from glass to glass by 0.6 to 1.2 V, depending on the layer, so only the mean of many is a prediction. A state's shares are as the DFT code divides it among the atoms, and another division would give other shares.", "zero_of_the_shifts": "The blank only adds HfO₂ to HfO₂, which should shift nothing, yet its vacuum step lies 0.26 ± 0.05 V from that of the stack with no layer, for an unknown cause. So the zero of these shifts is unsure by about that much, and those from the blank were mostly more negative than the measured ones.", "threshold_shift_of_all_cells_V": {"mean": -1.419, "standard_error": 0.091, "cells": 123, "mean_from_the_stack_with_no_layer": -1.155}, "r2SCAN": {"vacuum_step_hafnia_less_silica_eV": 0.268, "slab_gap_eV": 3.834, "highest_filled_state_shares": {"O": 0.93, "Si": 0.0, "Hf": 0.02, "Rb": 0.0, "Ba": 0.05}, "lowest_empty_state_shares": {"O": 0.68, "Si": 0.2, "Hf": 0.01, "Rb": 0.04, "Ba": 0.06}, "threshold_shift_V": -1.498, "largest_force_left_eV_per_angstrom": 0.412, "dopants": {"Ba": {"effective_coordination_number": 5.46, "oxygen_bond_angstrom": 2.672, "share_of_its_oxygens_on_Si": 0.41, "share_of_its_oxygens_on_Hf": 0.59}, "Rb": {"effective_coordination_number": 5.99, "oxygen_bond_angstrom": 2.898, "share_of_its_oxygens_on_Si": 0.71, "share_of_its_oxygens_on_Hf": 0.29}}, "Si_O_Si_bridges": 45, "oxygens_on_one_Si": 6, "O_O_bonds": 0}, "structure_from_the_learned_potentials": {"cell_angstrom": [10.5, 10.5, 30.0], "elements": "O Si O O Si Si O O O O O Si O Si O Si O O Si O O O O Si Si O Si O Si O Si O O O Si Si O O Si O O O Si O Si O Si Si Si O O O Si Si O O O Si O O O O O O O Si O O O O O O O O O Hf Hf O O O O O O O O Hf O O O O O O O Hf O O O O O O Hf Hf O O O O Hf O Hf Hf O O O Hf Hf O O O O Hf O O O Hf O Hf O O O Hf Hf Hf O Hf O Hf O Hf Hf Hf Hf O O Hf Rb Rb O Ba O O O Ba Ba Ba Ba O O Ba O", "tags": "100000110010011000101101101111001010101110010001001100001110001000001010212211122222122112221212211112211111122111121221112122222222221111221111111111111111111", "positions_angstrom": [[8.291, 9.534, 9.86], [5.124, 1.172, 6.461], [5.323, 3.706, 8.799], [8.865, 1.651, 6.164], [7.66, 2.62, 6.683], [10.136, 1.412, 7.134], [4.192, 6.148, 14.106], [3.924, 0.464, 10.59], [8.237, 4.099, 6.43], [4.528, 6.225, 8.805], [0.043, 8.557, 12.429], [8.641, 9.618, 8.291], [7.549, 8.554, 5.439], [5.268, 0.801, 11.473], [6.133, 1.822, 10.524], [0.167, 6.698, 8.825], [8.772, 8.165, 7.589], [3.753, 8.69, 9.266], [2.941, 10.068, 9.683], [9.89, 0.076, 8.012], [9.625, 4.236, 10.32], [4.923, 1.391, 12.885], [0.75, 8.021, 8.029], [9.552, 7.497, 11.718], [1.176, 9.764, 12.248], [2.434, 0.303, 8.325], [7.14, 8.893, 10.808], [8.025, 8.014, 11.846], [2.237, 4.07, 11.288], [3.398, 4.502, 10.269], [5.025, 7.752, 8.85], [9.002, 6.321, 5.62], [6.178, 9.921, 11.572], [10.246, 2.674, 8.163], [9.69, 1.724, 12.347], [6.013, 2.256, 8.996], [0.513, 0.732, 12.624], [3.163, 4.462, 7.402], [10.337, 2.838, 9.809], [1.15, 5.262, 11.529], [7.436, 4.681, 16.111], [3.552, 1.296, 6.081], [1.809, 5.321, 7.099], [2.848, 3.985, 12.807], [9.44, 5.14, 6.649], [1.423, 5.681, 8.652], [2.34, 0.419, 6.715], [10.143, 4.693, 11.805], [8.935, 7.883, 5.98], [7.305, 10.165, 7.566], [1.69, 9.675, 10.673], [10.116, 3.338, 12.709], [4.047, 4.688, 8.794], [1.264, 8.144, 6.48], [5.156, 1.198, 8.099], [0.493, 4.634, 6.379], [6.175, 7.877, 9.978], [3.006, 5.057, 14.29], [9.591, 1.688, 10.686], [9.471, 5.82, 8.126], [0.996, 1.225, 6.309], [10.416, 8.448, 5.576], [9.43, 6.014, 12.46], [2.024, 6.709, 6.233], [6.22, 2.295, 5.971], [6.49, 9.203, 6.518], [7.465, 2.416, 8.287], [5.609, 8.139, 7.374], [10.139, 7.21, 10.244], [2.268, 9.375, 6.192], [1.389, 2.906, 10.466], [5.518, 10.246, 5.784], [4.454, 4.964, 24.511], [9.146, 5.635, 18.512], [6.938, 10.213, 22.743], [8.413, 3.213, 24.13], [10.011, 6.658, 19.978], [3.888, 5.18, 19.188], [0.384, 10.303, 18.844], [1.688, 3.21, 22.744], [4.456, 8.462, 24.507], [6.935, 3.214, 22.748], [9.66, 3.222, 22.543], [4.456, 1.463, 24.508], [5.742, 7.144, 18.594], [5.823, 4.964, 23.038], [4.413, 10.215, 22.55], [2.558, 3.014, 20.043], [3.476, 3.929, 15.37], [1.688, 6.71, 22.746], [2.014, 1.458, 24.558], [9.708, 1.465, 24.496], [10.306, 2.875, 18.741], [0.575, 4.96, 23.029], [3.388, 8.254, 20.179], [7.268, 8.464, 24.559], [2.013, 4.958, 24.559], [4.592, 0.596, 15.748], [0.472, 8.561, 20.825], [7.864, 8.21, 16.716], [1.403, 1.666, 19.204], [0.578, 8.459, 23.027], [4.41, 6.715, 22.552], [7.645, 2.046, 17.204], [8.292, 1.327, 20.668], [5.011, 2.42, 18.472], [3.944, 0.704, 17.553], [2.261, 1.777, 17.341], [6.962, 1.521, 19.037], [0.578, 1.459, 23.026], [7.269, 1.462, 24.558], [5.576, 10.215, 18.658], [0.287, 1.444, 20.93], [9.474, 10.111, 20.342], [4.447, 3.4, 20.221], [2.014, 8.461, 24.558], [5.477, 1.449, 20.829], [6.937, 6.713, 22.748], [1.691, 10.211, 22.741], [9.362, 3.112, 20.514], [1.648, 5.79, 14.748], [2.944, 0.271, 19.596], [9.706, 4.966, 24.504], [8.632, 3.877, 17.479], [9.708, 8.462, 24.499], [8.414, 6.711, 24.131], [4.408, 3.218, 22.553], [9.661, 6.714, 22.542], [7.266, 4.963, 24.561], [3.159, 3.209, 24.137], [8.414, 10.212, 24.128], [5.825, 1.462, 23.036], [9.664, 10.214, 22.542], [3.16, 10.209, 24.134], [8.588, 8.168, 19.894], [7.19, 8.555, 18.443], [10.108, 4.035, 16.243], [4.761, 6.672, 20.255], [3.16, 6.709, 24.137], [5.826, 8.464, 23.036], [4.598, 10.031, 20.498], [8.151, 10.36, 18.734], [0.989, 7.086, 18.64], [1.842, 8.832, 19.035], [9.551, 0.182, 16.324], [3.309, 7.159, 11.659], [2.366, 9.53, 13.276], [2.705, 1.702, 14.276], [0.013, 4.899, 20.869], [5.631, 4.955, 20.974], [2.892, 9.35, 17.354], [9.43, 6.344, 15.417], [5.255, 5.306, 16.839], [1.672, 4.629, 17.467], [6.622, 2.246, 14.733], [7.685, 3.45, 19.443], [8.486, 1.314, 13.258], [3.825, 8.559, 15.09], [5.826, 8.486, 20.922]]}, "structure_after_r2SCAN": {"cell_angstrom": [10.5, 10.5, 30.0], "elements": "O Si O O Si Si O O O O O Si O Si O Si O O Si O O O O Si Si O Si O Si O Si O O O Si Si O O Si O O O Si O Si O Si Si Si O O O Si Si O O O Si O O O O O O O Si O O O O O O O O O Hf Hf O O O O O O O O Hf O O O O O O O Hf O O O O O O Hf Hf O O O O Hf O Hf Hf O O O Hf Hf O O O O Hf O O O Hf O Hf O O O Hf Hf Hf O Hf O Hf O Hf Hf Hf Hf O O Hf Rb Rb O Ba O O O Ba Ba Ba Ba O O Ba O", "tags": "100000110010011000101101101111001010101110010001001100001110001000001010212211122222122112221212211112211111122111121221112122222222221111221111111111111111111", "positions_angstrom": [[8.328, 9.477, 9.858], [5.124, 1.172, 6.461], [5.323, 3.706, 8.799], [8.865, 1.651, 6.164], [7.66, 2.62, 6.683], [10.136, 1.412, 7.134], [4.72, 5.415, 13.566], [3.892, 0.448, 10.609], [8.237, 4.099, 6.43], [4.528, 6.225, 8.805], [0.0, 8.475, 12.422], [8.641, 9.618, 8.291], [7.549, 8.554, 5.439], [5.276, 0.73, 11.478], [6.098, 1.787, 10.514], [0.167, 6.698, 8.825], [8.772, 8.165, 7.589], [3.753, 8.69, 9.266], [2.932, 10.057, 9.686], [9.89, 0.076, 8.012], [9.697, 4.151, 10.304], [4.984, 1.2, 12.934], [0.75, 8.021, 8.029], [9.543, 7.368, 11.747], [1.17, 9.637, 12.186], [2.434, 0.303, 8.325], [7.168, 8.82, 10.787], [8.011, 7.867, 11.795], [2.302, 3.772, 11.242], [3.356, 4.44, 10.224], [5.025, 7.752, 8.85], [9.002, 6.321, 5.62], [6.175, 9.844, 11.491], [10.246, 2.674, 8.163], [9.72, 1.526, 12.26], [6.013, 2.256, 8.996], [0.61, 0.636, 12.545], [3.163, 4.462, 7.402], [10.37, 2.745, 9.787], [1.233, 4.945, 11.65], [8.264, 3.229, 15.879], [3.552, 1.296, 6.081], [1.809, 5.321, 7.099], [3.006, 3.403, 12.644], [9.44, 5.14, 6.649], [1.423, 5.681, 8.652], [2.34, 0.419, 6.715], [10.173, 4.522, 11.816], [8.935, 7.883, 5.98], [7.305, 10.165, 7.566], [1.663, 9.577, 10.605], [10.011, 3.158, 12.69], [4.047, 4.688, 8.794], [1.264, 8.144, 6.48], [5.156, 1.198, 8.099], [0.493, 4.634, 6.379], [6.214, 7.826, 9.922], [3.516, 4.42, 13.995], [9.635, 1.57, 10.602], [9.471, 5.82, 8.126], [0.996, 1.225, 6.309], [10.416, 8.448, 5.576], [9.511, 5.875, 12.463], [2.024, 6.709, 6.233], [6.22, 2.295, 5.971], [6.49, 9.203, 6.518], [7.465, 2.416, 8.287], [5.609, 8.139, 7.374], [10.203, 7.117, 10.284], [2.268, 9.375, 6.192], [1.439, 2.718, 10.334], [5.518, 10.246, 5.784], [5.401, 3.277, 24.095], [10.067, 4.029, 18.168], [7.885, 8.526, 22.328], [9.36, 1.527, 23.714], [10.893, 5.035, 19.682], [4.702, 3.521, 18.942], [1.271, 8.634, 18.423], [2.635, 1.523, 22.329], [5.403, 6.775, 24.092], [7.882, 1.528, 22.332], [10.607, 1.535, 22.127], [5.403, -0.224, 24.092], [6.606, 5.454, 18.232], [6.77, 3.277, 22.622], [5.36, 8.528, 22.135], [3.489, 1.297, 19.643], [4.003, 3.372, 15.141], [2.635, 5.023, 22.331], [2.961, -0.229, 24.142], [10.655, -0.221, 24.081], [11.222, 1.213, 18.34], [1.522, 3.274, 22.614], [4.297, 6.58, 19.831], [8.215, 6.778, 24.143], [2.96, 3.271, 24.144], [5.332, -0.954, 15.36], [1.394, 6.902, 20.438], [8.467, 6.544, 16.435], [2.296, -0.016, 18.793], [1.525, 6.772, 22.611], [5.356, 5.029, 22.136], [8.573, 0.454, 16.812], [9.212, -0.316, 20.284], [5.921, 0.711, 18.069], [4.85, -0.96, 17.189], [3.154, 0.149, 16.944], [7.884, -0.107, 18.656], [1.525, -0.227, 22.611], [8.216, -0.224, 24.142], [6.465, 8.534, 18.267], [1.205, -0.238, 20.518], [10.382, 8.48, 19.955], [5.376, 1.728, 19.828], [2.961, 6.775, 24.142], [6.412, -0.23, 20.418], [7.884, 5.026, 22.332], [2.638, 8.524, 22.326], [10.294, 1.452, 20.111], [2.252, 5.333, 14.445], [3.824, -1.401, 19.233], [10.654, 3.279, 24.088], [9.525, 2.288, 17.074], [10.655, 6.775, 24.083], [9.361, 5.025, 23.715], [5.355, 1.532, 22.137], [10.608, 5.028, 22.126], [8.213, 3.276, 24.145], [4.106, 1.522, 23.721], [9.361, 8.525, 23.712], [6.772, -0.224, 22.62], [10.611, 8.527, 22.126], [4.107, 8.523, 23.718], [9.481, 6.539, 19.587], [7.976, 6.921, 18.243], [11.08, 2.441, 15.858], [5.66, 4.966, 19.895], [4.107, 5.022, 23.721], [6.773, 6.777, 22.62], [5.489, 8.358, 20.111], [9.037, 8.709, 18.363], [1.816, 5.497, 18.26], [2.747, 7.187, 18.712], [10.216, -1.47, 15.917], [3.061, 6.954, 11.396], [2.346, 9.268, 13.184], [2.788, 1.142, 14.439], [0.98, 3.236, 20.436], [6.601, 3.264, 20.56], [3.809, 7.682, 17.035], [10.382, 4.952, 15.452], [6.354, 4.77, 15.874], [2.595, 3.125, 17.537], [6.882, 1.113, 14.793], [8.622, 1.802, 19.043], [8.501, 0.888, 12.969], [3.81, 7.602, 14.555], [6.779, 6.839, 20.479]]}, "run_times": ["melt and quench of 2 cells with the learned potential PET-MAD, 64 runs (159 atoms): 1,761 to 6,635 s each on 4 vCPUs (AMD EPYC, Intel Xeon).", "r²SCAN relaxation, 123 runs (159 atoms): 126 to 4,817 s each on 16 vCPUs (AMD EPYC, Intel Xeon).", "HSE06 single point, 4 runs (159 atoms): 655 to 1,001 s each on 16 vCPUs (Intel Xeon)."]}